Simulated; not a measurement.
{"formula": "Al3O3N", "space_group": "R-3m", "property": "point defect", "of": {"defect": "F on O's site"}, "method": {"name": "r²SCAN supercell at one k-point, searched from several starting structures in PBEsol, relaxed in VASP, given its energies by single points in our DFT code, corrected for its size, and set against HSE06's band edges", "program": "VASP 6.6.1 for the supercells' structures, with our DFT code for their energies, our DFT code for the band edges and the permittivity, and pydefect 0.10.1 for the correction", "known_error": "Twenty donors' levels were 0.15 eV from measured ones on average, but the seven deeper than 0.1 eV were 0.4 off and the worst 1.4; formation energies were 0.5 eV off for Schottky and Frenkel pairs, nearly all in halides, and a like calculation of neutral oxygen vacancies was 0.8 eV off. All those tests but the oxygen vacancies' had VASP's energies for the supercells, and not our DFT code's. The cells weren't relaxed again in our DFT code, which would usually change the energies only slightly."}, "notes": ["Charges from +1 to −1 were calculated, in a supercell of 84 atoms whose images lie 9.8 Å apart. There, at one mean-value k-point, away from Γ, VASP relaxed eleven defect structures with PBEsol, and then, with r²SCAN, the best at each charge that the defect held. A relaxation stops, often at its first step in the second functional, once it is predicted to gain under 4 meV more in the first or 8 meV in the second, and that gain is counted. One that runs out of steps may have up to 50 meV left. The size correction (after Kumagai and Oba) uses a static permittivity of 9.6 to 10.2 by axis.", "The remaining notes are on the crystal's structure and ground state.", "The gap in r²SCAN is typically 20 to 30% too narrow, by our tests."], "caution": "Some of these results are doubtful; see the notes after them.", "structure": {"cell": {"a": 5.617, "c": 13.954}, "sites": [["Al", "3a", 0, 0, 0], ["Al", "6c", 0, 0, 0.3675], ["Al", "9d", 0.5, 0, 0.5], ["O", "18h", 0.1579, 0.8421, 0.0826], ["N", "6c", 0, 0, 0.2376]], "relaxed_in": "r²SCAN", "starting_structure": "a calculated one from the Materials Project"}, "values": {"host_band_gap_eV": 5.85, "stable_charges": [1, 0], "further_charges_may_be_stable": true, "transition_levels": [{"charges": "+1/0", "above_valence_band_eV": null, "below_conduction_band_eV": null}], "formation_energy_with_fermi_level_at_valence_band_top_eV": {"+1": -2.25, "0": null, "-1": 9.11}, "formation_energy_with_fermi_level_in_mid_gap_eV": 0.68, "growth_for_these_energies": {"favours_the_defect": "most", "chemical_potentials_from_elements_at_0_K_eV": {"F": -5.16, "O": -5.51}, "in_equilibrium_with": ["the phases into which the crystal would decompose, in its place", "elemental Al", "solid Al₂O₃ from the Materials Project", "solid AlF₃ from the Materials Project"]}, "unpaired_electrons": {"+1": 0, "0": 1}}, "ground_state": {"method": "r²SCAN", "program": "our DFT code", "energy_above_hull_meV_per_atom": 57, "magnetic_order": "none"}, "notes_on_the_results": {"notes": ["Aligned by the mean electrostatic potential, HSE06's valence-band top lies 0.78 eV below r²SCAN's, and its conduction-band bottom 0.06 eV above r²SCAN's, whose gap is 5.01 eV with the supercell's settings. Unless it is said below, a deep level stays put while those edges move, so its depth changes by that edge's shift.", "The formation energies and levels are from single points in our DFT code with r²SCAN, at the same k-point, on the structures that VASP relaxed: the perfect cell's and the defect's at charges of +1, 0 and −1, and also as the trapped electron distorts it. The elements' energies are our DFT code's too, as the chemical potentials are. The structures, the spins, the orbitals that decide which states count and the relaxation that follows a capture are VASP's. So are r²SCAN's own gap and band edges above.", "It isn't known whether the defect can turn negative.", "At a charge of +1, it has 4 Al at 1.90 to 2.17 Å, where O had 4 Al at 1.84 to 1.97 Å. At a charge of 0 the defect has the localised electron. 28% of its orbital is on one Al, with 12% on one F and 22% in all on two O nearby. The Al's 5 bonds to O, of 1.85 to 1.90 Å, lengthen by between 0.03 and 0.07 Å, and its bond to F, of 2.12 Å, lengthens by 0.71 Å.", "At a charge of −1 it or the atoms near it can rearrange, but the best such structure that was found misses being stable by 0.63 eV where it comes nearest: it has 4 Al at 1.76 to 2.13 Å, where O had 4 Al at 1.84 to 1.97 Å, and lies 0.4 Å off the site.", "These energies put the crystal 57 meV per atom above its competing phases of other formulas, so it is taken as level with them, which narrows the chemical potentials' range or fixes them.", "The following capture's numbers are only for information, and aren't settled, since the energy of one of its two charges isn't. At a charge of 0 the defect can capture a hole from the valence-band top, which frees 4.87 eV. The atoms then move, by 3.7 amu^½ Å in mass-weighted distance, and give 2.48 eV to phonons, so the emission peaks at 2.39 eV. Of that relaxation, 0.41 eV is the correction for the cell's size, mostly for the ions' polarisation beyond it. The motion and its forces are only those within the cell. By the forces that set off that motion, the phonons' mean energy is 61 meV, and so the Huang–Rhys factor is 41. That makes the band 0.91 eV wide at half its height in the cold, and 1.01 eV at 300 K. The two states' parabolas cross 0.58 eV up, which is the classical barrier to capture without light. Any error in HSE06's gap passes into these energies.", "At a charge of 0 the electron is loosely trapped. In our tests such ones came out up to 1.1 eV deeper than in HSE06, so that charge's energy and levels aren't settled.", "These numbers aren't settled, and are only for information. With the Fermi level at the valence-band top, the formation energy came out at 2.62 eV at a charge of 0. A localised carrier's energy is from an orbital of the distorted cell without it, and moves with its band edge from r²SCAN to HSE06. Counted from the valence-band top, the runs put the level (+1/0) at 4.87 eV.", "F₂, N₂ and O₂ are taken as no richer than at 1000 K and 1 bar, and all else is at 0 K. With the Fermi level less than 2.25 eV above the valence-band top its energy is below zero, so it would form until it had pushed the Fermi level back. No growth is in equilibrium with so unstable a crystal. Its own atoms' chemical potentials are on average 0.06 eV higher than those that are used, and one element's may be many times that, which would shift the formation energies, but not the levels.", "Only the nearest neighbours are listed, so longer bonds may be left out. HSE06 often makes so wide a gap too narrow, by a few tenths of an eV or, in the widest, by over 2 eV, so levels may lie further from one edge or both than is given, and one just inside the true gap may be missed. The edges' error also passes into the formation energies of charged states, and of those with a shallow or localised carrier.", "Another form of this crystal is 4 meV per atom lower, so this one may be unstable to a distortion that this supercell can't hold."]}, "run_times": {"this_property": ["Our DFT code, r²SCAN single point (14 atoms, 4×4×4 k-mesh): 5 s on 4 vCPUs (AMD EPYC).", "Our DFT code, HSE06 single point (14 atoms, 50 k-points): 9 s on 16 vCPUs (AMD EPYC).", "Our DFT code, r²SCAN single point with band energies (14 atoms, 5×5×5 k-mesh, bands at 4 k-points): 9 s on 4 vCPUs (AMD EPYC).", "Our DFT code, r²SCAN DFPT Γ-point phonons, permittivity and Born charges with their ground state (14 atoms, 4×4×4 k-mesh, further k-points of its own for the field's response): 13 s on 16 vCPUs (AMD EPYC).", "pydefect, finite-size charge corrections, 17 runs: 2 to 8 s each on 4 vCPUs, summing to 72 s.", "Our DFT code, r²SCAN single point, 5 runs (84 atoms, 1 k-point): from 16 s (charged cell) to 39 s (spin-polarised) on 4 vCPUs (Intel Xeon), summing to 2.0 min.", "Our DFT code, r²SCAN single point with band energies (14 atoms, 5×5×5 k-mesh, bands at 16 k-points): 7 s on 4 vCPUs (Intel Xeon).", "Its runs, timed or not, include those on the perfect crystal, and any on an element, but not those behind its hull of competing phases."]}}